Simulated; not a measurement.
{"formula": "GeS2", "space_group": "P2_1/c", "property": "point defect", "of": {"defect": "interstitial H"}, "method": {"name": "HSE06 supercell at one k-point, with the atoms held where r²SCAN+rVV10 left them after a search in PBEsol, and corrected for its size", "program": "VASP 6.6.1, with our DFT code for the band gap and the permittivities, and pydefect 0.10.1 for the correction", "known_error": "This sort of defect wasn't checked systematically, but donors' levels deeper than 0.1 eV were 0.3 eV from measured ones on average, and anion vacancies' 0.5 eV."}, "notes": ["Charges from +1 to −1 were calculated, in a supercell of 96 atoms whose images lie 13.2 Å apart. There, at one mean-value k-point, away from Γ, VASP relaxed twelve defect structures with PBEsol, and then, with r²SCAN+rVV10, the best at each charge that the defect held. A relaxation stops, often at its first step in the second functional, once it is predicted to gain under 4 meV more in the first or 8 meV in the second, and that gain is counted. One that runs out of steps may have up to 50 meV left. The size correction (after Kumagai and Oba) uses a static permittivity of 4.2 to 8.0 by axis.", "Only its likeliest places were calculated, so a lower one may have been missed. Only the nearest neighbours are listed, so longer bonds may be left out.", "The remaining notes are on the crystal's structure and ground state.", "A real form can lie above another if it is made at high pressure or temperature. DFT can also misrank two forms, as r²SCAN puts rutile above anatase, and hcp Co above bcc.", "The gap in r²SCAN+rVV10 is typically 20 to 30% too narrow, by our tests."], "caution": "Some of these results are doubtful; see the notes after them.", "values": {"host_band_gap_eV": 3.47, "stable_charges": [1, -1], "transition_levels": [{"charges": "+1/-1", "above_valence_band_eV": 2.27, "below_conduction_band_eV": 1.2}]}, "structure": {"cell": {"a": 6.719, "b": 16.122, "c": 11.445, "beta": 90.79}, "sites": [["Ge", "4e", 0.1576, 0.1527, 0.279], ["Ge", "4e", 0.1734, 0.6925, 0.7761], ["Ge", "4e", 0.329, 0.1516, 0.7208], ["Ge", "4e", 0.3399, 0.5026, 0.7045], ["S", "4e", 0.0731, 0.1691, 0.5998], ["S", "4e", 0.1686, 0.6772, 0.2133], ["S", "4e", 0.1763, 0.6091, 0.622], ["S", "4e", 0.2213, 0.0364, 0.3779], ["S", "4e", 0.2727, 0.1129, 0.1053], ["S", "4e", 0.3293, 0.2442, 0.8633], ["S", "4e", 0.3332, 0.0257, 0.8006], ["S", "4e", 0.4202, 0.6677, 0.9019]], "relaxed_in": "r²SCAN+rVV10", "starting_structure": "a measured one from the Crystallography Open Database"}, "ground_state": {"method": "r²SCAN+rVV10", "program": "our DFT code", "energy_above_hull_meV_per_atom": 8, "magnetic_order": "none"}, "notes_on_the_results": {"notes": ["VASP then ran HSE06 on three of the defect's structures and on the perfect cell, with the atoms held. Those are the states that were stable in r²SCAN or might become so, and the hybrid hasn't tested any other charge. The valence-band top is the perfect cell's highest level, moved by r²SCAN's step from its k-point to the true top, and the gap of 3.5 eV is HSE06's by our DFT code.", "As the Fermi level rises through the gap, the defect's charge goes from +1 to −1. (+1/−1) lies 2.27 eV above the valence-band top and 1.20 eV below the conduction-band bottom. It takes more than one electron at once (negative U), and there the charge 0 lies 0.25 eV higher.", "Counting from the valence-band top, the study from r²SCAN+rVV10's energies, in the same gap, has (+1/−1) at 2.17 eV.", "At a charge of +1, it has 1 S at 1.36 Å. At a charge of −1, it has 1 S at 1.37 Å, and one S atom has moved 1.1 Å towards it.", "HSE06 often makes so wide a gap too narrow, by a few tenths of an eV or, in the widest, by over 2 eV, so levels may lie further from one edge or both than is given, and one just inside the true gap may be missed.", "The remaining notes are on the crystal's structure and ground state.", "The crystal lies 8 meV per atom above another structure of this formula, a measured one (COD 1528803) in space group I-42d, whose strongest bonds, judged by their lengths, form a three-dimensional network."]}, "run_times": {"this_property": ["Our DFT code, r²SCAN single point, 2 runs (48 atoms): 10 s (8 k-points) and 20 s (36 k-points) on 16 vCPUs (AMD EPYC).", "Our DFT code, r²SCAN single point with band energies, 3 runs (48 atoms): from 15 s (8 k-points, bands at 15 k-points) to 27 s (8 k-points, bands at 37 k-points) on 16 vCPUs (AMD EPYC), summing to 63 s.", "Our DFT code, HSE06 single point with band energies (48 atoms, 4 k-points, bands at 2 k-points): 3.3 min on 32 vCPUs (AMD EPYC).", "Our DFT code, r²SCAN DFPT Γ-point phonons, permittivity and Born charges with their ground state (48 atoms, 16 k-points, 16-point k-mesh for the density and further k-points of its own for the field's response): 8.4 min on 16 vCPUs (AMD EPYC).", "pydefect, finite-size charge corrections, 14 runs: 2 to 3 s each on 4 vCPUs (Intel Xeon), summing to 29 s.", "Its runs, timed or not, include those on the perfect crystal, and the semilocal search for the defect's structures."]}}